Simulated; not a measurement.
{"formula": "Mg8Ni2Pt", "space_group": "C2/m", "property": "orbital make-up of the electronic states", "method": {"name": "r²SCAN, with Löwdin's projections of the states", "program": "our DFT code", "known_error": "In our tests on 61 crystals, our DFT code and VASP agreed within 0.05 eV on a centre and 1 point on a share nine times in ten, but another choice of orbitals often changes a share by 10 to 60% of itself, and typically moves a centre by 0.1 eV, or by 0.3 for an early metal's d and 0.7 for a metal's p."}, "notes": ["Our DFT code projects the states on free atoms' orbitals, made orthogonal by Löwdin's method, and our own script averages over energy, so counts and shares are approximate.", "A shell's centre is the mean energy of the middle 80% of its filled states, over all its element's atoms, and its marks are the means around their 10% and 90% points. Its count includes its share of the bonds, so a formally empty shell has one too.", "Energies are from the Fermi level, and states are counted down to −12 eV. A shell may have gaps between its marks, so its centre is a mean and needn't be a level. Weight in a distant band can pull a mark far out, and the centre too.", "Densities of states are of both spins, and are converged to about 5%, except beside narrow peaks and in dips. Those at the Fermi level are averaged over about 0.1 eV, so beside a steep edge they take in its tail.", "These states are calculated without spin–orbit coupling, which would split Pt 5d."], "caution": "Some of these results are doubtful; see the notes after them.", "values": {"filled_shells": {"Ni 3d": {"electrons_per_atom": 9.2, "centre_eV": -1.47, "lower_mark_eV": -2.1, "upper_mark_eV": -0.9}, "Pt 5d": {"electrons_per_atom": 9.5, "centre_eV": -3.39, "lower_mark_eV": -4.1, "upper_mark_eV": -2.3}}, "states_at_the_fermi_level_per_eV_per_atom": 0.38, "mean_states_per_eV_per_atom_in_ranges_from_the_fermi_level": {"−1.5 to 0 eV": 0.93, "−0.3 to 0 eV": 0.41, "0 to 0.3 eV": 0.39, "0 to 1.5 eV": 0.34}, "shares_at_the_fermi_level_percent": {"Ni 3d": 20, "Pt 5d": 3, "the rest": 77}, "states_at_the_fermi_level_per_eV_per_atom_of_its_element": {"Ni 3d": 0.43, "Pt 5d": 0.14}}, "structure": {"cell": {"a": 14.859, "b": 4.416, "c": 6.363, "beta": 110.92}, "sites": [["Mg", "4i", 0.1064, 0, 0.4492], ["Mg", "4i", 0.1696, 0, 0.9382], ["Mg", "4i", 0.3146, 0, 0.7319], ["Mg", "4i", 0.4726, 0, 0.2307], ["Ni", "4i", 0.3131, 0, 0.3217], ["Pt", "2a", 0, 0, 0]], "relaxed_in": "r²SCAN", "starting_structure": "a calculated one from the Alexandria database"}, "ground_state": {"method": "r²SCAN", "program": "our DFT code", "energy_above_hull_meV_per_atom": 71, "magnetic_order": "none"}, "notes_on_the_results": {"notes": ["Within 1.5 eV of the Fermi level the density of states, per eV and atom and averaged over about 0.1 eV, is highest (2.75) at −1.40 eV. It stays above half of that from −1.73 to −1.18 eV, which reaches beyond those 1.5 eV. Within 1.5 eV of the Fermi level it is lowest (0.30) at +1.05 eV.", "The rest of the states lies in shells that aren't named, such as most elements' outer s, or in no orbital, as between the atoms. At the Fermi level it is so large that the named shells are a poor description. Most metals' empty p shells aren't projected on, so their neighbours' counts and shares take in part of that weight."]}, "run_times": {"this_property": ["Our DFT code, r²SCAN single point with density of states (11 atoms, 486 k-points, 2,816-point k-mesh for the density of states): 73 s on 16 vCPUs (AMD EPYC)."]}}